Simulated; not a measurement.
{"formula": "Ni3AgSb8", "space_group": "R-3", "property": "Mössbauer parameters", "of": {"nucleus": "121Sb"}, "method": {"name": "r²SCAN", "program": "dft", "known_error": "In our tests its isomer shifts missed 16 measured ones by 0.5 mm/s on average, and its quadrupole couplings missed 83 measured ones of various elements, three of them Sb's, by 10% in the median."}, "notes": ["The parameters are for atoms at rest. Velocities are for the γ ray of 37.13 keV. The coupling is eQVzz, for the ground level's tabulated quadrupole moment Q of −543 mb (Stone, IAEA, INDC(NDS)-0833, 2021). A site's number counts its element's sites in the structure's order.", "The isomer shift is against InSb, from the density at the nucleus by a straight line that is fitted to the measured shifts of 16 sites. In our tests that line put InSb itself at +0.47 mm/s, and not at zero. How well it ranks similar crystals hasn't been tested.", "Spin–orbit coupling is left out, which can move the gradients at and beside Sb. In our tests it moved some heavy elements' by next to nothing, and Bi's in Bi₂Se₃ by over half."], "structure": {"cell": {"a": 9.067, "c": 10.994}, "sites": [["Ni", "9d", 0.5, 0, 0.5], ["Ag", "3b", 0, 0, 0.5], ["Sb", "6c", 0, 0, 0.1313], ["Sb", "18f", 0.0072, 0.2697, 0.6301]], "relaxed_in": "r²SCAN", "starting_structure": "a calculated one, made by putting other elements into a structure from the Materials Project or the Crystallography Open Database and relaxing it with the learned potential PET-OMat"}, "values": {"sites": {"Sb1": {"isomer_shift_mm_per_s": -1.26, "quadrupole_coupling_mm_per_s": -2.22, "Vzz_1e21_V_per_m2": 5.06, "asymmetry": 0, "Vzz_axis": "along c (towards a neighbouring Sb)"}, "Sb2": {"isomer_shift_mm_per_s": -1.31, "quadrupole_coupling_mm_per_s": 4.56, "Vzz_1e21_V_per_m2": -10.4, "asymmetry": 0.55, "Vzz_axis": "at 34° to its shortest bond (to Ni)"}}, "mean_isomer_shift_mm_per_s": -1.3}, "ground_state": {"method": "r²SCAN", "program": "dft", "energy_above_hull_meV_per_atom": 68, "magnetic_order": "none"}, "notes_on_the_results": {"notes": ["By Löwdin's projections, Sb1's valence shell holds 1.78 s and 3.33 p electrons, of which the p orbital along the axis of Vzz holds 1.02 electrons, and the two across it 1.15 each on average; Sb2's valence shell holds 1.77 s and 3.36 p electrons, of which the p orbital along the axis of Vzz holds 1.19 electrons, and the two across it 1.08 each on average. These counts move charge from anions to cations, so they compare only between sites with like neighbours, and to about 0.03 electron. In our tests an imbalance of under 0.2 electron followed the gradient poorly. In a few test crystals an s electron was worth about −19 mm/s of shift, and a p electron +1."]}, "run_times": {"this_property": ["r²SCAN single point with electric field gradients, 2 runs (12 atoms): 11 s (432 k-points) and 24 s (686 k-points) on 16 vCPUs.", "r²SCAN single point (12 atoms, 432 k-points): 26 s on 16 vCPUs (Intel Xeon).", "Together these used 16 vCPU-minutes."]}}